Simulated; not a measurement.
{"formula": "K2LaNpS4", "space_group": "P2/m", "property": "band gap", "method": {"name": "HSE06, without phonons or spin–orbit coupling", "program": "dft", "known_error": "We have no test on such magnets, and in our tests on four magnetic dioxides of actinides HSE06 missed the measured gap by 0.3 eV on average."}, "notes": ["Whether the gap is direct is judged in the zone of the magnetic cell, which is twice as large as the crystal's primitive cell and folds its bands.", "Spin–orbit coupling, which is left out, splits a partly filled f shell, and may change this gap markedly.", "The remaining notes are on the crystal's structure and ground state.", "A partly filled 5f shell has several states in r²SCAN, and a calculation can end in one that is up to 0.1 eV per atom above the lowest, with another gap and another ranking of the magnetic orders.", "The ground state's moments on neptunium are the spins alone, without the orbital moments that spin–orbit coupling brings. The real moments on neptunium, and their order, may be quite different, or they may vanish.", "r²SCAN puts the filled 5f levels of neptunium too high and the empty ones too low, so the real gap may be much wider than r²SCAN's.", "r²SCAN+rVV10 can choose the wrong magnetic order, or give one to a crystal that really has none."], "caution": "The crystal's structure or ground state is in some doubt; see the notes after the results.", "values": {"band_gap_eV": 1.95, "gap_type": "direct", "least_direct_gap_eV": 1.95, "band_gap_with_spin_orbit_eV": null}, "structure": {"cell": {"a": 7.294, "b": 4.208, "c": 7.664, "beta": 108.43}, "sites": [["K", "1a", 0, 0, 0], ["K", "1e", 0.5, 0.5, 0], ["La", "1f", 0, 0.5, 0.5], ["Np", "1g", 0.5, 0, 0.5], ["S", "2m", 0.243, 0, 0.7116], ["S", "2n", 0.2688, 0.5, 0.2907]], "relaxed_in": "r²SCAN+rVV10", "starting_structure": "a calculated one from the Alexandria database"}, "ground_state": {"method": "r²SCAN+rVV10", "program": "dft", "energy_above_hull_meV_per_atom": 1, "band_gap_eV": 0.98, "band_gap_with_spin_orbit_eV": 0.75, "magnetic_order": "antiferromagnetic", "kind_of_order_is_decided_in_this_method": false}, "notes_on_the_results": {"notes": ["HSE06 with spin–orbit coupling isn't set up here for magnets. The change that the coupling makes in r²SCAN+rVV10 would leave a gap of 1.72 eV, but what it does to this partly filled shell there needn't hold in HSE06.", "The remaining notes are on the crystal's structure and ground state.", "The magnetic order is undecided, since the lowest states are too close to rank with confidence.", "The gap depends on the order: in r²SCAN+rVV10 and on the same k-points, another state, with a net moment of 4.0 μB per formula unit, has a gap that is 0.16 eV narrower.", "A run with spin–orbit coupling can settle in several states, so it was started both afresh and from the saved density of a run without the coupling. The start from the density gives the values with the coupling, since it ended 166 meV per Np atom below the fresh start, which had a gap of 0.40 eV. These starts can't rule out a still lower state. Each run that read the density was on the DFT code, and its time includes a repeat of the run that saved it."]}, "run_times": {"this_property": ["HSE06 single point with band energies, with its SCF unconverged (16 atoms, 18 k-points, bands at 7 k-points, spin-polarised): 80 s on 16 vCPUs (Intel Xeon).", "HSE06 single point with band energies, 2 runs (16 atoms, 18 k-points, bands at 7 k-points, spin-polarised): 11 to 14 min each on 16 vCPUs (Intel Xeon).", "PBEsol+U single point, 3 runs (16 atoms, 6 k-points, spin-polarised): 14 s to 3.0 min each on 4 vCPUs (Intel Xeon), summing to 4.1 min.", "PBEsol+U search for the lowest filling of the orbitals (16 atoms, 6 k-points, spin-polarised, light settings): 2.8 min on 4 vCPUs (Intel Xeon).", "Together these used 7.3 vCPU-hours."]}}